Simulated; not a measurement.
{"formula": "La6IrO12", "space_group": "R-3", "property": "surface energy and band edges", "of": {"face": "(1 1 -2 0)", "termination": "La, with O at 0.23 Å beneath it as cut"}, "method": {"name": "r²SCAN on a slab, with HSE06 for the band edges that are marked so", "program": "dft", "known_error": "Magnets with a gap are untested, and on ten faces of other crystals ionisation energies were on average 0.8 eV too low in r²SCAN and 0.4 eV off in HSE06, and up to 1.7 and 1.1 too low."}, "notes": ["The slab was started in the crystal's magnetic order, and no other was tried at the face.", "The band edges are the crystal's own, and leave out the face's states in the gap.", "The moments are sizes, for each element's outermost atoms, however deep those lie. Each is within a sphere whose radius is about 0.4 of its atom's shortest bond, so a change in that bond at the face changes the value by that alone.", "The cut breaks 20.3 La–O (2.37 to 2.75 Å) bonds per nm², for the two new faces together.", "The slab's atoms weren't shaken in DFT, so any distortion that orders the orbitals at the face may have been missed. In our tests with a U on six faces whose ions have a choice of orbitals, shaking lowered two surface energies, by 12 and 23%.", "The slab is bare and stoichiometric. A learned potential (PET-OMat) chose its cut and starting positions, from which r²SCAN relaxed it, with its middle held. A reconstruction may have been missed.", "The remaining notes are on the crystal's structure and ground state.", "With spin–orbit coupling a gap in r²SCAN is usually too narrow, so it needn't be nearer the real one than the gap without.", "The magnetic orders were compared without spin–orbit coupling, which is strong on Ir, and can change which is lowest.", "r²SCAN can choose the wrong magnetic order, or give one to a crystal that really has none."], "caution": "The crystal's structure or ground state is in some doubt; see the notes after the results.", "structure": {"cell": {"a": 10.308, "c": 9.927}, "sites": [["La", "18f", 0.0478, 0.2557, 0.6489], ["Ir", "3a", 0, 0, 0], ["O", "18f", 0.0375, 0.228, 0.405], ["O", "18f", 0.0421, 0.1772, 0.8941]], "relaxed_in": "r²SCAN", "starting_structure": "a calculated one from the Alexandria database", "slab": {"atoms": 114, "thickness_A": 15.5, "surface_cell": {"a": 6.81, "b": 17.58, "gamma": 99.3}}}, "values": {"surface_energy_J_per_m2": 0.99, "ionisation_energy_eV": 3.67, "electron_affinity_eV": 2.5, "ionisation_energy_hse06_eV": 4.47, "electron_affinity_hse06_eV": 2.19, "gap_at_face_eV": 0.93, "filled_surface_states_above_valence_top_eV": 0.23, "tensile_surface_stress_averaged_over_directions_N_per_m": 1.5, "outer_atoms_move_out_from_slab_middle_A": {"La": -0.16}, "moment_within_spheres_of_topmost_atoms_μB": {"Ir": 1.11}, "their_moment_within_spheres_in_the_crystal_μB": {"Ir": 1.22}}, "ground_state": {"method": "r²SCAN", "program": "dft", "energy_above_hull_meV_per_atom": 0, "magnetic_order": "antiferromagnetic"}, "notes_on_the_results": {"notes": ["The values leave out spin–orbit coupling, which takes the crystal's gap from 1.16 to 0.97 eV, and can move both band edges.", "The remaining notes are on the crystal's structure and ground state.", "The ground state's band edges weren't searched for again with spin–orbit coupling, so its gap with that may be too wide.", "Without a U, the gap in r²SCAN of a compound with moments on an open d shell can be several times too narrow."]}, "run_times": {"this_property": ["The learned potential PET-OMat, first guess at the structure, which DFT may not use (38 atoms): 13 s on 4 vCPUs (AMD EPYC).", "The learned potential PET-OMat, screening and relaxations of candidate slabs, 4 runs: from 2.0 min (at most 96 atoms, 1 face) to 9.3 min (at most 200 atoms, 7 faces) on 16 vCPUs (AMD EPYC), summing to 17 min.", "r²SCAN relaxation in a fixed cell, 6 runs (spin-polarised, cell with vacuum): from 53 s (38 atoms, 9 k-points, 6 steps) to 3.5 min (76 atoms, 16 k-points, 5 steps) on 16 vCPUs (AMD EPYC), summing to 11 min.", "r²SCAN relaxation in a fixed cell (228 atoms, 6 k-points, spin-polarised, cell with vacuum, 6 steps): 6.3 min on 32 vCPUs (AMD EPYC).", "r²SCAN single point, 13 runs (spin-polarised): from 30 s (38 atoms, 9 k-points, cell with vacuum) to 8.0 min (228 atoms, 6 k-points, cell with vacuum) on 16 vCPUs (AMD EPYC), summing to 29 min.", "r²SCAN single point with band energies, 4 runs (spin-polarised): from 20 s (38 atoms, 18 k-points, bands at 1 k-point) to 18 min (228 atoms, 6 k-points, bands at 14 k-points, cell with vacuum) on 16 vCPUs (AMD EPYC), summing to 31 min.", "HSE06 single point with band energies (38 atoms, 18 k-points, bands at 5 k-points, spin-polarised): 82 s on 32 vCPUs (AMD EPYC).", "HSE06 single point, 2 runs (spin-polarised, cell with vacuum): 36 min (76 atoms, 3 k-points) and 11 h (152 atoms, 2 k-points) on 32 vCPUs.", "HSE06 single point (38 atoms, 9 k-points, spin-polarised, cell with vacuum): 46 min on 16 vCPUs (AMD EPYC).", "Together these used 423 vCPU-hours.", "These runs were for 3 cuts of its faces together."]}}